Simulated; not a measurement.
{"formula": "CsKSn2Sb2", "space_group": "P3m1", "property": "spin–orbit splittings at the band edges", "method": {"name": "r²SCAN with spin–orbit coupling", "program": "dft", "known_error": "In our tests on 11 semiconductors with no atom heavier than tellurium, r²SCAN's split-off energies were typically 5% under the measured ones (in Carrier and Wei, arXiv:cond-mat/0403409), while its gaps are usually too narrow, and its spin splittings have had only one test against measurement (Sakano et al., arXiv:1205.3005)."}, "notes": ["The bands, and so the gap, were made self-consistent with spin–orbit coupling, with no atom moved.", "Coordinates of k are in the reciprocal axes of the conventional cell.", "The remaining notes are on the crystal's structure and ground state.", "Without spin–orbit coupling, a narrow gap in r²SCAN+rVV10 of a compound of Sb, Te, Hg or Tl can be too wide as well as too narrow.", "With spin–orbit coupling a gap in r²SCAN+rVV10 is usually too narrow, so it needn't be nearer the real one than the gap without."], "structure": {"cell": {"a": 4.423, "c": 13.56}, "sites": [["Cs", "1a", 0, 0, 0], ["K", "1b", "1/3", "2/3", 0.5006], ["Sn", "1c", "2/3", "1/3", 0.2178], ["Sn", "1c", "2/3", "1/3", 0.6915], ["Sb", "1a", 0, 0, 0.3214], ["Sb", "1b", "1/3", "2/3", 0.795]], "relaxed_in": "r²SCAN+rVV10", "starting_structure": "a calculated one from the Open Quantum Materials Database"}, "values": {"r²SCAN_gap_without_the_coupling_eV": 0.53, "r²SCAN_gap_with_the_coupling_eV": 0.41, "valence_top_at": "near k = (0.04, 0, 0)", "conduction_bottom_at": "near k = (0.01, 0.01, 0)", "valence_spin_splitting_meV": 120, "conduction_spin_splitting_meV": 27, "conduction_spin_splitting_coefficient_α_eV_Å": 0.92}, "ground_state": {"method": "r²SCAN+rVV10", "program": "dft", "energy_above_hull_meV_per_atom": 0, "magnetic_order": "none"}, "notes_on_the_results": {"notes": ["Without the coupling, neither edge is a threefold level that lies clear of the other bands, so no split-off energy is given.", "Spins at the valence edge: the band's two branches lie 124 meV apart. The edge lies 0.068 Å⁻¹ from Γ, where time reversal makes them meet, and 72 meV higher than the band there. The mean of the two branches is higher at the edge too, and without the coupling the edge already lies 0.06 Å⁻¹ from Γ. So it has been moved by something besides the splitting, and no linear coefficient describes it. Close to Γ the band's branches part by 2αk, with α of 1.60 eV Å across [0 0 1] and next to nothing along it, which doesn't count as the edge's.", "Spins at the conduction edge: the band's two branches lie 27 meV apart. The edge lies 0.015 Å⁻¹ from Γ, where time reversal makes them meet, and 4.8 meV lower than the band there. Near Γ they part by 2αk, with a linear coefficient α of 0.92 eV Å across [0 0 1] and next to nothing along it. The spins circle round the point at right angles to k, in Rashba's pattern. Their component along any one axis makes up at most 50% of their squared length, with each direction of k weighted by its splitting squared. Rashba's pattern makes up 100% of the spins' squared length, with the same weights."]}, "run_times": {"this_property": ["r²SCAN single point, 2 runs (6 atoms): 8 s (50 k-points) and 9 s (225 k-points) on 4 vCPUs.", "r²SCAN single point with band energies, 4 runs (6 atoms, 144 k-points): from 8 s (bands at 21 k-points) to 12 s (bands at 69 k-points) on 4 vCPUs, summing to 37 s.", "r²SCAN+SOC single point with band energies (6 atoms, 72 k-points, with a search for the band edges over many further k-points): 12 s on 16 vCPUs (Intel Xeon).", "Together these used 6.8 vCPU-minutes."]}}